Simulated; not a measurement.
{"molecule": "SiCl3(Me-amd)", "what": "The cross section and rate for the ionisation of trichloro(N,N'-dimethylacetamidinato)silane by electrons, with its polarisability, in the gas", "formula": "C4H9Cl3N2Si", "ligands": {"Me-amd": "N,N'-dimethylacetamidinato"}, "about": "Each species is calculated as one molecule in vacuum, in its lowest form found. Molecules are chosen to fill series, and some have never been made.", "series": ["The ions of MCl3(Me-amd), in the gas", "The ions of Si(Me-amd)X3, in the gas", "The ions of SiCl3X, in the gas"], "method": {"structure": "The lowest form found of the neutral, a singlet, from starts that the learned potential OrbMol-v2 proposed. It was relaxed in ωB97X-D3(BJ), in PySCF.", "cross_section": "The binary-encounter-Bethe (BEB) model of Kim and Rudd (Phys. Rev. A 50, 3954), a formula with no fitted constant, on the binding and kinetic energies of Hartree–Fock orbitals from PySCF 2.15.1. Those are in def2-TZVP. The level with the largest share (99%) of the orbital that ωB97X-D3(BJ)'s ion lacks is moved to ωB97M-V's vertical ionisation energy, as is any that lies above that, and the others keep Hartree–Fock's energies, which are often too deep. The rates depend strongly on those levels, so they're rougher than the peak. It's the total over all the ions that a collision gives, but leaves out excitation followed by autoionisation. Orbitals of like energies are listed together. Atoms beyond Ne have that basis uncontracted, and SBKJC core potentials, after Huo and Kim (Chem. Phys. Lett. 319, 576). Ionisation from those cores is left out.", "on_G₀W₀'s_levels": "The same sum, on ωB97X-D3(BJ)'s orbitals in that basis, with their binding energies from PySCF's G₀W₀ (density-fitted, by analytic continuation), and with no level moved. Each estimates a band of the photoelectron spectrum, without spin–orbit coupling, though beyond about 20 eV a real band often breaks up into satellites. Levels that DFT puts deeper than 40 eV only keep DFT's energies, and are marked so. A level's make-up is Löwdin's, in the free atoms' orbitals.", "dipole_and_polarisability": "ωB97M-V without its VV10 term, in PySCF, with all electrons in x2c-TZVPPall and diffuse functions. The polarisability is the electronic part alone, from the dipole in small static fields."}, "checks_against_measurements": ["On 13 measured peak cross sections of main-group molecules (etchants, CO2 and halides of Si, Ga, Ge and Sn), BEB on Hartree–Fock's levels is off by a mean of 1.54 Å² (20.6%), and it misses the limits that were set beforehand (20% in values, 50% in their differences, and 85% of those with the right sign). Its mean signed error is -9.8%, and its largest is 3.71 Å². Its differences between related molecules are 38% off, and 10 of the 11 that are clearly not zero have the right sign. On those 13, BEB on G₀W₀'s levels is off by 22.7%, and misses the limits too. On 7 more (alcohols, oxides of nitrogen and C2H2), which are too few to judge, the two are off by 12.5% and 20.6%, or 16.1% and 19.5% with a rough value for SiMe4.", "The rates, and the cross sections away from the peak, aren't checked.", "On 240 measured photoelectron bands up to 20 eV, of 50 small closed-shell molecules with no metal (matched in order), G₀W₀ is off by a mean of 0.24 eV (1.6%) and at most 1.0 eV, which passes the limit of 3% that was set beforehand. On 58 measured first bands of closed shells, many with heavy atoms, G₀W₀ is off by a mean of 0.15 eV (1.3%) and at most 0.5 eV, which passes the limit of 3% that was set beforehand. Radicals' aren't checked.", "On 16 measured polarisabilities (of hydrides, halides, three metallocenes and OsO4), ωB97M-V is off by a mean of 0.31 Å³ (3.6%), which passes the limit of 6% that was set beforehand, as do its trends. It had no case like this one, so this counts as unchecked."], "vertical_ionisation_energy_eV": {"ωB97M-V": 8.91, "PBE0-D3(BJ)": 8.73, "r²SCAN-D4": 8.59, "B2GP-PLYP-D3(BJ)": 8.97}, "Hartree–Fock_orbitals_[binding_eV,kinetic_eV,electrons]": [[10.1, 44.6, 2, "moved to the ionisation energy"], [11.2, 25.8, 4], [11.9, 24.6, 2], [12.0, 31.6, 2], [12.3, 28.4, 2], [12.7, 24.4, 2], [12.8, 27.4, 2], [13.7, 29.6, 2], [14.1, 30.9, 2], [14.8, 28.2, 2], [14.9, 23.5, 2], [15.9, 40.7, 2], [16.3, 28.4, 4], [16.6, 26.8, 4], [17.6, 27.4, 2], [18.3, 27.2, 2], [19.3, 33.2, 2], [19.3, 37.9, 2], [21.4, 36.0, 2], [24.9, 42.1, 2], [27.4, 37.5, 2], [28.4, 18.0, 2], [28.5, 35.1, 2], [29.1, 14.6, 2], [30.0, 13.7, 2], [32.6, 50.9, 2], [36.5, 48.0, 2], [307.5, 435.9, 8], [424.1, 601.8, 4]], "BEB_cross_section_Å²": {"10 eV": 0.153, "12 eV": 0.628, "15 eV": 3.01, "20 eV": 8.35, "30 eV": 16.5, "50 eV": 23.5, "70 eV": 25.0, "100 eV": 24.4, "200 eV": 19.3, "500 eV": 11.2, "1000 eV": 6.79}, "its_peak": {"eV": 74, "Å²": 25.0}, "BEB_rate_coefficient_for_Maxwellian_electrons_m³_per_s": {"kT = 2 eV": {"value": 4.9e-16, "with_the_methods'_highest_and_lowest_ionisation_energies": [4.9e-16, 5.4e-16]}, "kT = 3 eV": {"value": 4.3e-15, "with_the_methods'_highest_and_lowest_ionisation_energies": [4.2e-15, 4.5e-15]}, "kT = 5 eV": {"value": 3e-14, "with_the_methods'_highest_and_lowest_ionisation_energies": [3e-14, 3e-14]}, "kT = 10 eV": {"value": 1.6e-13, "with_the_methods'_highest_and_lowest_ionisation_energies": [1.6e-13, 1.7e-13]}}, "on_G₀W₀'s_levels": {"G₀W₀_levels_[binding_eV,kinetic_eV,electrons,make-up]": [[9.2, 46.3, 2, "79% N 2p"], [10.5, 26.4, 4, "96% Cl 3p"], [11.1, 32.8, 2, "68% Cl 3p"], [11.2, 24.9, 2, "95% Cl 3p"], [11.5, 29.2, 2, "82% Cl 3p"], [11.9, 24.2, 2, "89% Cl 3p"], [11.9, 28.5, 2, "74% Cl 3p"], [12.7, 30.5, 2, "33% Cl 3p, 29% C 2p"], [13.1, 30.8, 2, "31% Cl 3p, 25% C 2p"], [13.8, 27.6, 2, "30% Cl 3p, 27% C 2p"], [14.0, 23.4, 2, "53% Cl 3p"], [14.7, 41.7, 2, "40% C 2p, 36% N 2p"], [15.3, 28.5, 6, "52% C 2p, 30% H 1s"], [15.5, 27.7, 2, "53% C 2p, 28% H 1s"], [16.2, 27.1, 2, "35% Cl 3p, 30% C 2p"], [16.7, 27.6, 2, "50% C 2p, 28% N 2p"], [17.5, 33.1, 2, "41% C 2p, 32% N 2p"], [17.7, 39.0, 2, "37% C 2p, 26% N 2p"], [19.1, 35.1, 2, "28% N 2p, 20% C 2p"], [22.1, 43.7, 2, "32% C 2s, 29% H 1s"], [23.9, 17.7, 2, "78% Cl 3s"], [24.1, 38.3, 2, "38% C 2s, 28% N 2p"], [24.4, 14.7, 2, "84% Cl 3s"], [24.8, 36.8, 2, "43% C 2s, 21% H 1s"], [25.3, 13.7, 2, "70% Cl 3s"], [27.7, 51.5, 2, "46% N 2s, 23% C 2p"], [30.9, 48.4, 2, "41% N 2s, 28% C 2s"], [281.3, 435.5, 8, "99% C 1s", "DFT's"], [392.9, 601.3, 4, "100% N 1s", "DFT's"]], "BEB_cross_section_Å²": {"10 eV": 0.0959, "12 eV": 1.01, "15 eV": 4.14, "20 eV": 10.5, "30 eV": 19.7, "50 eV": 27.1, "70 eV": 28.4, "100 eV": 27.4, "200 eV": 21.4, "500 eV": 12.4, "1000 eV": 7.46}, "its_peak": {"eV": 71, "Å²": 28.4}, "BEB_rate_coefficient_for_Maxwellian_electrons_m³_per_s": {"kT = 2 eV": 6.5e-16, "kT = 3 eV": 5.6e-15, "kT = 5 eV": 3.8e-14, "kT = 10 eV": 2e-13}, "agreement": "Its first level, at 9.23 eV, is 4% above ωB97M-V's vertical ionisation energy. Its peak is 14% above that on Hartree–Fock's levels, and its rate at kT = 3 eV is 31% above theirs."}, "in_ωB97M-V": {"dipole_moment_D": 7.36, "mean_polarisability_Å³": 19.2}, "atoms_in_ωB97X-D3(BJ)_Å": "Si 0.000 0.000 0.000; Cl -1.522 -1.343 0.394; Cl -1.047 1.753 0.535; Cl 1.455 0.111 1.466; C 0.113 1.628 -2.551; N 0.361 0.498 -1.685; C 1.031 -0.633 -2.015; C 1.633 -0.887 -3.356; N 1.017 -1.379 -0.957; C 1.572 -2.681 -0.713; H 1.053 2.087 -2.899; H -0.445 2.379 -1.979; H -0.491 1.343 -3.429; H 0.849 -0.836 -4.127; H 2.121 -1.868 -3.404; H 2.372 -0.104 -3.581; H 0.768 -3.376 -0.424; H 2.087 -3.083 -1.599; H 2.290 -2.625 0.120", "run_times": ["ωB97X-D3(BJ) relaxations of a neutral species, with its vibrations, and its single points in four functionals and with spin–orbit coupling, and its ions at that structure, its Hartree–Fock orbitals and its dipole in small fields, in PySCF (19 atoms): 1,472 s on 8 vCPUs (Intel Xeon).", "ωB97X-D3(BJ) single points of a neutral and its cation, with the neutral's Hartree–Fock orbitals and G0W0 levels, in PySCF (19 atoms): 310 s on 8 vCPUs (Intel Xeon)."]}